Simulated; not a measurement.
{"formula": "CaFe2Al", "space_group": "Pmma", "property": "optical response and colour of a metal", "method": {"name": "r²SCAN", "program": "dft", "known_error": "In our tests on 21 metals, its reflectance near 633 nm missed the measured one by 4 percentage points in the median, but by 19 to 28 in copper, TiN and AuAl₂, and in an earlier test by 38 in VN."}, "notes": ["The spectrum is that of independent particles, without local fields or spin–orbit coupling. The free electrons' damping isn't calculated, but taken as 0.1 eV. The transitions between bands are smeared by 0.1 eV, and their lifetimes, which would smooth peaks and dips, are left out.", "A reflectance is a flat surface's at normal incidence, and the colour is that of its mirror reflection in daylight. They and ε are means over polarisations. The film is free-standing and has that mean ε, and the sunlight is AM1.5G. The sphere is far smaller than the wavelength, and a value for a range is a mean over photon energy.", "These are the figures of the magnetic order that is given, and can change much with that order. The plasma energy and colour can be far off if the moments are false.", "The lowest plasmon is taken as the first energy at which ε₁ rises through zero with an ε₂ under 2, or under 5 if that zero is sharp. The strongest peak of energy loss can lie far higher. Over 8 eV ε₁ often grazes zero, so the plasmon can be many eV wide, and another zero could have counted. Its energy hasn't been tested against measurement.", "The remaining notes are on the crystal's structure and ground state.", "r²SCAN puts the magnetic metals Cr, Fe and Co too low in energy beside many of their compounds, so one that has been made can seem unstable, most of all where that element is among its competing phases.", "r²SCAN can give a metal moments that are too large, or that the real one lacks, and can choose the wrong order."], "structure": {"cell": {"a": 5.186, "b": 3.956, "c": 7.146}, "sites": [["Ca", "2e", 0.25, 0, 0.3202], ["Fe", "2b", 0, 0.5, 0], ["Fe", "2e", 0.25, 0, 0.9086], ["Al", "2f", 0.25, 0.5, 0.6871]], "relaxed_in": "r²SCAN", "starting_structure": "a calculated one from the Alexandria database"}, "values": {"unscreened_plasma_energy_of_free_electrons_eV": 3.92, "least_unscreened_plasma_energy_over_polarisations_eV": 3.43, "polarisation_of_plasmon_and_onset": "along b", "lowest_plasmon_eV": 13.35, "interband_onset_eV": null, "reflectance_percent": {"450 nm": 49, "550 nm": 53, "633 nm": 56, "650 nm": 55}, "permittivity_at_633_nm": {"ε1": -3.4, "ε2": 17}, "interband_ε2": {"0.5 eV": 54, "0.75 eV": 40, "1 eV": 33, "1.25 eV": 23, "1.5 eV": 18, "2 eV": 16, "3 eV": 11, "5 eV": 4.7}, "plasmonic_quality_−ε1/ε2_at_633_nm": 0.21, "colour_CIELAB": {"L*": 78, "a*": 1, "b*": 4, "C*": 5}, "sunlight_absorbed_by_an_opaque_piece_percent": 41, "daylight_through_a_10_nm_film_percent": 31, "width_of_hyperbolic_range_eV": 0.0, "absorption_of_a_small_sphere_in_water_um2_per_um3": {"400 to 700 nm": 20, "700 to 1350 nm": 6.6}, "mean_interband_ε2_from_800_to_2500_nm": 32}, "ground_state": {"method": "r²SCAN", "program": "dft", "energy_above_hull_meV_per_atom": 142, "magnetic_order": "ferromagnetic"}, "notes_on_the_results": {"notes": ["The free electrons' plasma energy is 3.92 eV (4.0 along a, 4.3 along b and 3.4 along c). The plasmon is given for light polarised along b, where the crystal conducts best. With the transitions between bands, the lowest plasmon lies at 13.35 eV, where that polarisation's ε₁ rises through zero and ε₂, with the free electrons' part, is 0.68.", "For light polarised along b, the ε₂ of the transitions between bands is already over 1 at 0.3 eV, the lowest energy that is looked at, so no onset is given. A clear window, in which it stays under 1 just above the plasmon, is looked for only where the plasmon lies under 5 eV.", "At 633 nm, depending on the polarisation, it reflects 54% along a, 59% along b and 53% along c, a contrast of 6 points.", "The absorption of a small sphere of it in water has no strong, clear peak between 0.5 and 5 eV, but rises to 103 μm² per μm³ by 5 eV. The sphere's plasmon needs ε₁ near −3.5 and a small ε₂.", "From 1.66 eV to 1.85 eV, ε₁ is negative for one polarisation and positive for another. But to count as hyperbolic it has to be larger in size than ε₂ in both, and no such range is 0.05 eV wide. Within that stretch it comes nearest at 1.76 eV, where ε is −0.35 + 17i along a, −7.8 + 17i along b and 0.95 + 17i along c."]}, "run_times": {"this_property": ["r²SCAN single point with independent-particle optics (8 atoms, 660 k-points, 330-point k-mesh for the optics, 126 bands, k·p interpolation between the k-points, spin-polarised): 50 s on 16 vCPUs (AMD EPYC)."]}}